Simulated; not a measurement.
{"formula": "MnNi2Ga2", "space_group": "P-3m1", "property": "plasma frequency and Fermi velocity", "method": {"name": "r²SCAN", "program": "The DFT code and BoltzTraP2 26.3.1", "known_error": "In our tests on 28 metals, its plasma frequencies missed the measured ones by 13% in the median and were mostly too high, most of all in the magnets Fe and FeSn, at 1.7 and 2.6 times the measured."}, "notes": ["BoltzTraP2 interpolated the bands from 884 irreducible k-points. The sums over the Fermi surface are at 300 K, without spin–orbit coupling. The plasma frequency is Drude's, unscreened. All electrons are taken to have one mean free path λ, which isn't calculated. Correlations that make electrons heavier are left out.", "These are the figures of the magnetic order that is given, and can change much with that order.", "The remaining notes are on the crystal's structure and ground state.", "r²SCAN can give a metal moments that are too large, or that the real one lacks, and can choose the wrong order."], "structure": {"cell": {"a": 4.066, "c": 4.796}, "sites": [["Mn", "1a", 0, 0, 0], ["Ni", "2d", "1/3", "2/3", 0.1521], ["Ga", "2d", "1/3", "2/3", 0.6516]], "relaxed_in": "r²SCAN", "starting_structure": "a calculated one from the Alexandria database"}, "values": {"plasma_frequency_eV": 5.71, "rms_fermi_velocity_1e5_m_per_s": 6.57, "resistivity_times_mean_free_path_1e-16_ohm_m2": 10.2, "lowest_plasma_frequency_eV": 5.54, "highest_plasma_frequency_eV": 6.03, "resistivity_times_mean_free_path_along_best_axis_1e-16_ohm_m2": 9.39, "resistivity_times_mean_free_path_along_worst_axis_1e-16_ohm_m2": 10.7, "spin_polarisation_of_current_percent": 34}, "ground_state": {"method": "r²SCAN", "program": "dft", "energy_above_hull_meV_per_atom": 72, "magnetic_order": "ferromagnetic"}, "notes_on_the_results": {"notes": ["The plasma frequency is 5.54 eV in the ab plane and 6.03 along c, with a root mean square of 5.71.", "The resistivity times λ is 10.7 × 10⁻¹⁶ Ω m² in the ab plane and 9.39 along c, with a harmonic mean of 10.2.", "The mean plasma frequency is 4.68 eV for the majority spin and 3.27 eV for the minority spin, which add in squares. In these sums the two spins have 0.23 and 0.17 states per eV and atom, with root-mean-square velocities of 7.07 and 5.81 × 10⁵ m/s. With one relaxation time, the current's spin polarisation is 34%, in favour of the majority spin."]}, "run_times": {"this_property": ["r²SCAN single point with band energies (5 atoms, 1,440 k-points, bands at 131 k-points, spin-polarised): 33 s on 4 vCPUs (AMD EPYC).", "r²SCAN single point with band energies, 4 runs (5 atoms, 1,440 k-points, spin-polarised): from 12 s (bands at 320 k-points) to 17 s (bands at 884 k-points) on 16 vCPUs (AMD EPYC), summing to 58 s.", "BoltzTraP2, band interpolation and Boltzmann transport, 3 runs (5 atoms): from 12 s (8 bands, 131 irreducible k-points) to 18 s (7 bands, 884 irreducible k-points) on 4 vCPUs (AMD EPYC), summing to 43 s.", "Together these used 21 vCPU-minutes."]}}